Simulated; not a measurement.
{"formula": "CuAuZn2", "space_group": "I4/mmm", "property": "Mössbauer parameters", "of": {"nucleus": "197Au"}, "method": {"name": "r²SCAN", "program": "dft", "known_error": "Those of linear gold(I) were 11 to 38% too small, and those of square-planar gold(III) up to 1.9 mm/s off, most of all where the measured one is near zero."}, "notes": ["Spin–orbit coupling is left out, which can move the gradients at and beside Au. In our tests it moved some heavy elements' by next to nothing, and Bi's in Bi₂Se₃ by over half.", "The line was fitted to shifts from −1.47 to +2.45 mm/s, so one outside that range may be further off."], "values": {"sites": {"Au": {"isomer_shift_mm_per_s": null, "quadrupole_splitting_mm_per_s": 0.24, "Vzz_1e21_V_per_m2": 2.28, "asymmetry": 0, "Vzz_axis": "along c"}}}, "structure": {"cell": {"a": 3.94, "c": 7.268}, "sites": [["Cu", "2a", 0, 0, 0], ["Au", "2b", 0, 0, 0.5], ["Zn", "4d", 0, 0.5, 0.25]], "relaxed_in": "r²SCAN", "starting_structure": "a calculated one from the Alexandria database"}, "ground_state": {"method": "r²SCAN", "program": "dft", "energy_above_hull_meV_per_atom": 6, "magnetic_order": "none"}, "notes_on_the_results": {"notes": ["The parameters are for atoms at rest. Velocities are for the γ ray of 77.3 keV. The splitting has the sign of eQVzz, for the ground level's tabulated quadrupole moment Q of +547 mb (Stone, IAEA, INDC(NDS)-0833, 2021).", "At Au the isomer shift comes out as +2.82 mm/s.", "At Au, a coarser mesh of k-points changes the quadrupole splitting by 0.02 mm/s.", "By Löwdin's projections in the DFT code, Au's d orbitals hold 9.76 electrons, and dxy + dx²−y² − (dxz + dyz)/2 − dz² is 0.00, with z along the axis of Vzz. These counts move charge from anions to cations, so they compare only between sites with like neighbours, and to about 0.03 electron. A positive imbalance makes Vzz more positive, but uneven p orbitals, which aren't counted, often outweigh it.", "The isomer shift is against a source in Pt, from the density at the nucleus by a straight line that is fitted to the measured shifts of 12 sites. It misses those by nearly a fifth of their range, so the shift isn't given as a value.", "The remaining notes are on the crystal's structure and ground state.", "The crystal lies 6 meV per atom above another structure of this formula, one from Alexandria in space group I-4m2."]}, "run_times": {"this_property": ["r²SCAN single point with electric field gradients (4 atoms, 18,000 k-points): 72 s on 4 vCPUs (Intel Xeon).", "r²SCAN single point with electric field gradients on a coarser k-mesh as a check (4 atoms, 7,776 k-points): 13 s on 4 vCPUs (Intel Xeon).", "r²SCAN single point (4 atoms, 3,888 k-points): 22 s on 4 vCPUs (Intel Xeon).", "Together these used 7.1 vCPU-minutes."]}}